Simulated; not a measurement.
{"formula": "C15H18F2O4", "space_group": "P2_1", "property": "band gap", "method": {"name": "HSE06, without phonons or spin–orbit coupling, but for the values that name the coupling", "program": "dft", "known_error": "In our tests on crystals of molecules or rare-gas atoms, HSE06's gap was 2 to 4.6 eV narrower than our G₀W₀'s and 3.8 narrower than one measured band gap, though 0.3 above one edge of absorption."}, "notes": ["Coordinates of k are in the reciprocal axes of the conventional cell."], "values": {"band_gap_eV": 5.64, "gap_type": "indirect", "valence_top_at": "zone-boundary point k = (0, 0.5, 0)", "conduction_bottom_at": "Γ", "least_direct_gap_eV": 5.67, "least_direct_gap_at": "Γ", "band_gap_with_spin_orbit_eV": 5.64}, "structure": {"cell": {"a": 10.237, "b": 6.523, "c": 10.789, "beta": 112.77}, "sites": [["C", "2a", 0.0197, 0, 0.338], ["C", "2a", 0.0873, 0.8143, 0.425], ["C", "2a", 0.1018, 0.77, 0.0042], ["C", "2a", 0.1185, 0.1849, 0.3838], ["C", "2a", 0.1929, 0.0007, 0.8688], ["C", "2a", 0.1997, 0.813, 0.9337], ["C", "2a", 0.2402, 0.7816, 0.4412], ["C", "2a", 0.2587, 0.8886, 0.2165], ["C", "2a", 0.2659, 0.7155, 0.316], ["C", "2a", 0.2733, 0.1367, 0.4131], ["C", "2a", 0.2859, 0.0429, 0.8066], ["C", "2a", 0.302, 0.6701, 0.9365], ["C", "2a", 0.308, 0.094, 0.2882], ["C", "2a", 0.3877, 0.8987, 0.8093], ["C", "2a", 0.3958, 0.7126, 0.8747], ["H", "2a", -0.004, 0.9665, 0.2325], ["H", "2a", -0.0093, 0.7893, 0.9382], ["H", "2a", 0.0257, 0.6748, 0.3853], ["H", "2a", 0.0813, 0.5374, 0.6547], ["H", "2a", 0.0824, 0.3106, 0.3115], ["H", "2a", 0.0907, 0.838, 0.5266], ["H", "2a", 0.1205, 0.2418, 0.4798], ["H", "2a", 0.1152, 0.1142, 0.8692], ["H", "2a", 0.1154, 0.6113, 0.0407], ["H", "2a", 0.1866, 0.6001, 0.2609], ["H", "2a", 0.2804, 0.1885, 0.7559], ["H", "2a", 0.2877, 0.6637, 0.5172], ["H", "2a", 0.309, 0.5251, 0.9883], ["H", "2a", 0.3363, 0.8505, 0.173], ["H", "2a", 0.4034, 0.5017, 0.4029], ["H", "2a", 0.4499, 0.2473, 0.5433], ["H", "2a", 0.4597, 0.9329, 0.7605], ["H", "2a", 0.4757, 0.6008, 0.8786], ["O", "2a", 0.1232, 0.9098, 0.1136], ["O", "2a", 0.3214, 0.9628, 0.4971], ["O", "2a", 0.3549, 0.3013, 0.4843], ["O", "2a", 0.4038, 0.6298, 0.355], ["F", "2a", 0.2616, 0.2525, 0.1987], ["F", "2a", 0.4533, 0.0946, 0.3324]], "relaxed_in": "r²SCAN+rVV10", "starting_structure": "a measured one from the Crystallography Open Database"}, "ground_state": {"method": "r²SCAN+rVV10", "program": "dft", "energy_above_hull_meV_per_atom": 209, "band_gap_eV": 4.67, "magnetic_order": "none"}, "notes_on_the_results": {"notes": ["Spin–orbit coupling doesn't change the gap in r²SCAN on this structure, and so is taken not to change HSE06's.", "The remaining notes are on the crystal's structure and ground state.", "Its volume ends 5% smaller than in the measured structure from which it began. The calculation leaves out thermal and zero-point expansion."]}, "run_times": {"this_property": ["HSE06 single point with band energies (78 atoms, 12 k-points, bands at 6 k-points): 39 s on 32 vCPUs (Intel Xeon).", "r²SCAN single point, 2 runs (78 atoms): 6 s (18 k-points) and 35 s (60 k-points) on 16 vCPUs.", "r²SCAN single point with band energies, 2 runs (78 atoms, 18 k-points): 21 s (bands at 5 k-points) and 54 s (bands at 46 k-points) on 16 vCPUs (Intel Xeon).", "r²SCAN+SOC single point with band energies (78 atoms, 18 k-points, with a search for the band edges over many further k-points): 5.2 min on 16 vCPUs (Intel Xeon).", "Together these used 2.3 vCPU-hours.", "Of these, the runs added for a study of the band edges with spin–orbit coupling (methods run: r²SCAN, r²SCAN+SOC) used 1.9 vCPU-hours.", "A calculation may also rest on runs that weren't added for it."]}}